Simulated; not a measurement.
{"step": "Mo((CH3)3CN)2(N(CH3)2)2* → Mo((CH3)3CN)2(CH3NCH2)(N(CH3)2)* + H*", "covered_by": "O*, 13 in the cell, or 7.8 a nm²", "face": "Mo(321)", "about": "Part of a network of reactions for the thermal atomic layer deposition of Mo on itself. The slab was cut from the crystal at rev-vdW-DF2's lattice (a = 3.149 Å), and is 8.2 Å thick, with its lowest 45% of atoms held. It has narrow (110) terraces, between close-packed steps. In rev-vdW-DF2's tests of this slab with Cl, CO and an adatom, a finer k-mesh than the energies' moved an energy of adsorption by up to 0.02 eV (0.9%), a wider cell (where the site was the same) by 0.010 eV (0.5%), and more held layers by 0.007 eV (0.4%), where the percentages are of those energies' mean size.", "method": "Plane-wave PAW DFT in our DFT code. rev-vdW-DF2 made the structures and vibrations, from starts that learned potentials proposed, and r²SCAN+rVV10, optB88-vdW and RPBE are single points on those structures. optB88-vdW is close kin to rev-vdW-DF2, so their agreement shows little. RPBE has no dispersion, so it binds large fragments too weakly, to the slab and to each other. A star marks what is adsorbed. Energies are electronic, with no zero-point energy unless they say so. PET-MAD ran with D3 dispersion. The slab is Mo99, with its lowest 45 atoms held, in a cell of 1.67 nm² by 30 Å, with a dipole correction. Its k-mesh is 2×2 shifted for structures and 2×2 shifted for energies, which are extrapolated from a Gaussian smearing of 0.2 eV. Each energy had a search for lower electronic states. rev-vdW-DF2's also tested for a magnet, and the other methods have spin only where it found one. In a bond or a structure the slab's atoms are marked (s) and the layer's (l), and z is from the slab's highest atom under the layer alone. Atoms count as bonded within 1.22 times the sum of their covalent radii plus 0.1 Å, and hollows of different stacking aren't told apart. Wavenumbers are with the slab held still, so by the reduced mass the stretch of a bond to one of its atoms is too low, by up to about half where that atom is much the lighter. The layer is held still too, so the stretch of a heavy atom's bond to one of its light atoms can be several times too low. The layer's copies are spectators, and whatever the equation names is added to them. Every structure has that same count, which stay whole on the slab but are arranged anew, and its energy is taken against the layer alone, as its own search arranged it, which needn't be the lowest way. What is added can squeeze the spectators into the rest of a small cell, which can cost more than on a wide face at this coverage. Only a metal atom that is added, bare or in a complex, may bond to spectators, and not if one of its ligands is their like. Any other bond to one counts as another species, and so as another step. Whether such a layer would form, or last at a process's temperature, isn't tested here. Each reactant and product is at its lowest found, in a cell of its own with the whole layer. But Mo((CH3)3CN)2(N(CH3)2)2* was sought by landing the free molecule, so a lower form may lie behind a barrier. A path may pass through such a form, and the values still count from the given one.", "the_layer_alone_in_rev-vdW-DF2": {"copies_by_their_bonds": {"O to 3 Mo": 13}}, "search": "The learned potential PET-MAD began 18 scans and 40 guesses with the bonds half made, tried tops in 64 further arrangements of the spectators, and refined the lowest. Another search began from a low pose of Mo((CH3)3CN)2(N(CH3)2)2* that DFT had relaxed. DFT tried only the lowest few paths, and a lower one may exist. Moves between sites, of the spectators too, are taken to be faster than the step.", "known_errors": ["Against 15 barriers of small molecules on Ru, Rh, Ir and NiAl, derived from measurements (three are those of functionals that match molecular beams, one of them RPBE), the mean absolute error was 0.41 eV (46% of the mean size) in rev-vdW-DF2, 0.50 (55%) in r²SCAN+rVV10, 0.35 (39%) in optB88-vdW and 0.16 (18%) in RPBE. On average rev-vdW-DF2 put the 7 from the gas 0.56 eV (77%) too low, the 5 splittings on the surface 0.29 eV (31%) too low and the 3 recombinations 0.28 eV (22%) too high. In rev-vdW-DF2, 29 differences between them of over 0.2 eV (0.87 on average) were 58% off, and 86% had the right sign. So rev-vdW-DF2 missed our pass mark (0.2 eV and 25%, with differences under 50% off and 85% right in sign). RPBE met it. Trends between faces are barely tested. No measured case had a halogen, a precursor or a large ligand, or was on Mo or a silicide.", "In all 26 whole reactions that were checked against tabulated enthalpies (of metal halides, carbonyls and RuO₄), all four methods put the way from the gaseous precursor to the film too far uphill, by a mean 1.6 to 1.9 eV a molecule (47% to 57% of the mean size). Their spread doesn't show this error, and how it's shared among the steps is unknown.", "That check is of clean faces. Among spectators only two values were checked, water's binding among O on Ru and CO's barrier to burning among O on Rh (with 0.44 of a layer, against the measured 0.5), and the mean absolute error was 0.18 eV (20% of the mean size) in rev-vdW-DF2, 0.33 (37%) in r²SCAN+rVV10, 0.18 (21%) in optB88-vdW and 0.27 (30%) in RPBE. These are too few for a pass.", "A lower arrangement may exist. A fragment that is no step's reactant has seldom had such a start.", "Of 161 random states and tops on covered faces, a search twice as long from another seed found one lower by over 0.1 eV for 29 (18%), by 1.12 eV at most, and only a higher one for 25. It found one for 1 of the 2 that had none.", "In 14 random cases with no spin in the narrower cells, VASP's r²SCAN+rVV10 gave the saddles' heights over their two ends within 0.008 eV of this program's on average (1.0% of their mean size), and 0.04 eV at worst."], "outcome": "The top is a saddle that was converged on DFT's forces, with a negative curvature along its mode. DFT relaxations from its two sides gave the structures before and after it. Those could stop at 0.05 eV/Å, so either may be a shelf and no true minimum.", "top_above_the_reactants_eV": {"covered": {"rev-vdW-DF2": 0.82, "r²SCAN+rVV10": 0.81, "optB88-vdW": 0.95, "RPBE": 0.96, "range": "0.15 eV, 17% of their mean size (0.14 eV without RPBE)"}, "clean": {"rev-vdW-DF2": 0.54, "r²SCAN+rVV10": 0.57, "optB88-vdW": 0.64, "RPBE": 0.61}}, "top_above_the_free_molecule_eV": {"covered": {"rev-vdW-DF2": -1.81, "r²SCAN+rVV10": -2.44, "optB88-vdW": -2.01, "RPBE": 2.51, "range": "4.95 eV, 226% of their mean size (0.63 eV without RPBE)", "signs": "differ, but only by RPBE's"}, "clean": {"rev-vdW-DF2": -4.43, "r²SCAN+rVV10": -5.14, "optB88-vdW": -4.33, "RPBE": -0.12}}, "rise_of_the_top_from_the_clean_face_eV": {"rev-vdW-DF2": 2.62, "r²SCAN+rVV10": 2.7, "optB88-vdW": 2.32, "RPBE": 2.63, "range": "0.38 eV, 15% of their mean size (0.38 eV without RPBE)", "signs": "agree"}, "entrance": "PET-MAD pressed the molecule through the layer onto the slab and lifted it off in several ways, and DFT relaxed only the highest point of the lowest one or two, with the height of its centre held and springs that keep its bonds from stretching far, which can raise it. A point whose layer then moved by over 0.8 Å is passed over, so the easiest way in may be lower. It lay 2.9 Å from the slab, and at -0.58 eV against the free molecule in rev-vdW-DF2. So no clear barrier over the gas was seen, but the potential may hide one further in.", "rates": {"about": "By transition-state theory, at kT/h over the highest in free energy of the top and the two sides, with no tunnelling, diffusion or count of equivalent paths. Where two fragments meet, a constant is per site, and is to be multiplied by both coverages. The adsorbate's atoms vibrate harmonically on a rigid slab, with imaginary modes and those under 50 cm⁻¹ raised to that, which understates the entropy of what is loosely bound. They leave out the layer's own vibrations and the entropy of its arrangements. The products apart have no energy here, so no rise to them is counted.", "°C": [200, 300, 400], "forward": {"rev-vdW-DF2_zero_point_change_to_the_top_eV": -0.19, "rev-vdW-DF2_prefactor_over_the_top_at_300_°C_per_s": "8.0e+12", "log10_rate_constant_per_s": {"rev-vdW-DF2": [6.1, 7.4, 8.3], "r²SCAN+rVV10": [6.3, 7.5, 8.4], "optB88-vdW": [4.7, 6.2, 7.3], "RPBE": [4.6, 6.1, 7.2], "range": [1.7, 1.4, 1.2], "range_without_RPBE": [1.6, 1.3, 1.1]}}, "from_the_gas": {"about": "Of an ideal gas that is trapped at every collision, and then either leaves or takes this step, on 15 sites a nm². It assumes a free way to where the path begins, which may be a ready hole in the layer, so the real chance may be orders of magnitude lower.", "collisions_per_site_and_s_at_10_Pa": [4500.0, 4100.0, 3700.0], "log10_chance_per_collision_if_the_way_in_is_free": {"rev-vdW-DF2": [0.0, 0.0, 0.0], "r²SCAN+rVV10": [0.0, 0.0, 0.0], "optB88-vdW": [0.0, 0.0, 0.0], "RPBE": [-36.1, -31.6, -28.4], "range": [36.1, 31.6, 28.4], "range_without_RPBE": [0.0, 0.0, 0.0]}}}, "in_rev-vdW-DF2": {"apart": {"Mo((CH3)3CN)2(N(CH3)2)2*": "Mo to 4 Mo; N to 2 Mo (×2); N to 1 Mo"}, "along_the_path": {"before": {"eV_against_the_top_on_the_structures_mesh": -0.81, "parting_C35–H37_Å": 1.11, "bonded": "Mo to 4 Mo; N to 2 Mo (×2); N to 1 Mo"}, "top": {"eV_against_the_top_on_the_structures_mesh": 0.0, "parting_C35–H37_Å": 1.56, "bonded": "Mo to 4 Mo; N to 2 Mo (×2); N to 1 Mo; C to 2 Mo; H to 1 Mo"}, "after": {"eV_against_the_top_on_the_structures_mesh": -1.07, "parting_C35–H37_Å": 3.05, "bonded": "Mo to 5 Mo; N to 2 Mo (×2); N to 1 Mo; C to 2 Mo; H to 3 Mo"}}, "at_the_top": {"bonds_to_the_slab_Å": {"Mo1–Mo(s)": [2.51, 2.67, 2.98, 3.43], "N15–Mo(s)": [2.01, 2.2], "N29–Mo(s)": [2.02, 2.21], "N34–Mo(s)": [2.34], "C35–Mo(s)": [2.68, 2.69], "H37–Mo(s)": [1.87]}, "own_bonds_Å": {"C2–C6": 1.53, "C6–C7": 1.54, "C6–C11": 1.54, "Mo1–N15": 2.17, "C6–N15": 1.51, "C16–C20": 1.53, "C20–C21": 1.54, "C20–C25": 1.53, "Mo1–N29": 2.1, "C20–N29": 1.5, "Mo1–N34": 2.26, "C30–N34": 1.47, "N34–C35": 1.4, "Mo1–N43": 1.98, "C39–N43": 1.45, "N43–C44": 1.46}, "bader_charge_e": -1.36, "bader_charges_e": {"Mo1": 1.27, "C2": 0.02, "C6": 0.32, "C7": -0.02, "C11": 0.01, "N15": -1.17, "C16": 0.02, "C20": 0.33, "C21": -0.07, "C25": 0.01, "N29": -1.19, "C30": 0.31, "N34": -1.12, "C35": 0.24, "C39": 0.33, "N43": -1.05, "C44": 0.32}, "work_function_eV": {"the_layer_alone": 4.84, "with_it": 3.85}, "wavenumbers_cm-1": "1002i 63 64 75 83 87 104 125 133 138 140 150 161 167 185 186 196 202 207 218 223 227 234 238 255 266 270 272 275 281 293 300 306 328 341 367 377 386 402 410 428 472 483 505 514 519 534 586 622 642 729 753 758 854 875 878 882 898 905 922 925 934 935 986 988 997 1003 1005 1017 1050 1056 1094 1098 1128 1132 1143 1153 1182 1195 1202 1203 1205 1216 1311 1318 1335 1337 1344 1362 1370 1373 1383 1396 1397 1400 1403 1405 1411 1415 1417 1420 1424 1430 1432 1434 1441 1443 1449 1453 1460 1465 1502 2671 2777 2789 2861 2876 2912 2914 2918 2928 2931 2937 2941 2946 2958 2964 2981 2987 2989 2990 3003 3005 3022 3024 3029 3061 3067 3069 3077 3091", "to_the_nearest_spectators_Å": ["H41–O(l) 2.38", "H24–O(l) 2.60", "H8–O(l) 2.61"], "structure_Å": "Mo1 0.00 0.00 1.67; C2 0.55 2.46 4.16; H3 1.29 1.67 4.35; H4 -0.45 2.02 4.23; H5 0.65 3.22 4.95; C6 0.79 3.10 2.79; C7 2.25 3.58 2.78; H8 2.44 4.25 1.91; H9 2.45 4.22 3.65; H10 2.98 2.75 2.78; C11 -0.09 4.34 2.57; H12 -1.15 4.09 2.43; H13 0.00 5.04 3.41; H14 0.23 4.87 1.66; N15 0.58 2.10 1.67; C16 -3.03 2.42 3.19; H17 -3.30 3.00 2.29; H18 -3.81 2.56 3.95; H19 -2.09 2.82 3.58; C20 -2.91 0.93 2.84; C21 -4.32 0.47 2.43; H22 -5.08 0.71 3.20; H23 -4.38 -0.63 2.31; H24 -4.68 1.01 1.52; C25 -2.47 0.10 4.06; H26 -1.46 0.37 4.39; H27 -2.48 -0.97 3.82; H28 -3.16 0.27 4.90; N29 -1.99 0.68 1.69; C30 0.20 -3.18 2.02; H31 -0.02 -3.44 3.07; H32 0.02 -4.11 1.42; H33 1.24 -2.85 1.92; N34 -0.72 -2.14 1.54; C35 -2.02 -2.66 1.52; H36 -2.83 -1.95 1.70; H37 -2.05 -3.64 0.30; H38 -2.18 -3.58 2.12; C39 2.98 -0.11 2.72; H40 3.17 0.56 1.87; H41 3.61 -1.01 2.59; H42 3.30 0.40 3.65; N43 1.58 -0.47 2.77; C44 1.28 -1.14 4.03; H45 1.51 -0.48 4.89; H46 0.21 -1.42 4.10; H47 1.88 -2.06 4.15; Mo(s) -1.04 -1.50 -0.68; Mo(s) 1.24 -0.23 -0.68; Mo(s) -3.01 0.13 0.03; Mo(s) -0.89 1.72 0.08; Mo(s) 1.61 2.64 0.03; Mo(s) -3.29 -2.81 -0.83; O(l) 4.24 -3.04 1.52; O(l) -6.64 0.59 -0.13; O(l) 2.78 5.92 -0.07"}}, "notes": ["In RPBE the reactant lies above the free molecule at this structure, so barriers and rates from that state mean little there."], "doubts": ["Some of these results are doubtful; see the notes after them."], "notes_on_the_results": {"doubts": ["On PET-MAD 8 of 56 starts of Mo((CH3)3CN)2(N(CH3)2)2* broke up, so it may split where it reaches the slab, as most of those starts put it in a ready hole in the layer. Its state is only the lowest that stayed whole.", "In rev-vdW-DF2 3 of 7 starts of Mo((CH3)3CN)2(N(CH3)2)2* on the clean face didn't stay as they were. The lowest of those became Mo((CH3)3CN)2(N(CH3)2)* + N(CH3)2*, 1.67 eV below the given state, which may be short-lived."]}, "run_times": ["a search for a fragment's layers with the learned potential PET-MAD (139 atoms): 3,742 s on 16 vCPUs (AMD EPYC).", "anneals by molecular dynamics, and relaxations with a learned potential, and not DFT (112 atoms): 107 s on one shared H100.", "relaxations with a learned potential, and not DFT (112 atoms): 1 s on one shared H100.", "rev-vdW-DF2 relaxation of a slab in our DFT code, 5 runs (112 atoms): 113 to 196 s each on 16 vCPUs (AMD EPYC).", "rev-vdW-DF2 single point on a slab in our DFT code, with a search for lower electronic states, 4 runs (112 to 159 atoms): 91 to 1,614 s each on 16 vCPUs (AMD EPYC, Intel Xeon).", "a search for a fragment's poses with the learned potential PET-MAD (146 atoms): 4,624 s on 16 vCPUs (Intel Xeon).", "a search for a step's saddles with the learned potential PET-MAD, 3 runs (146 to 159 atoms): 1,628 to 2,035 s each on 16 vCPUs (AMD EPYC, Intel Xeon).", "a search for a fragment's poses among spectators with the learned potential PET-MAD (159 atoms): 2,274 s on 16 vCPUs (AMD EPYC).", "rev-vdW-DF2 search for a saddle and its ends in our DFT code, with the learned potential PET-MAD choosing the steps, 2 runs (159 atoms): 2,075 to 3,637 s each on 16 vCPUs (AMD EPYC, Intel Xeon).", "r²SCAN+rVV10 single point on a slab in our DFT code, with a search for lower electronic states, 2 runs (112 to 159 atoms): 419 to 447 s each on 16 vCPUs (AMD EPYC, Intel Xeon).", "optB88-vdW single point on a slab in our DFT code, with a search for lower electronic states, 2 runs (112 to 159 atoms): 77 to 121 s each on 16 vCPUs (Intel Xeon).", "RPBE single point on a slab in our DFT code, with a search for lower electronic states, 2 runs (112 to 159 atoms): 65 to 136 s each on 16 vCPUs (AMD EPYC, Intel Xeon).", "rev-vdW-DF2 force constants of an adsorbate by finite differences in our DFT code, 8 runs (159 atoms): 1,696 to 6,019 s each on 16 vCPUs (AMD EPYC, Intel Xeon)."]}